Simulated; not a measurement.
{"formula": "Sc2PdAg", "space_group": "P4/mmm", "property": "electric field gradients and quadrupole couplings", "method": {"name": "r²SCAN", "program": "our DFT code", "known_error": "In our tests on 74 crystals, 83 quadrupole couplings of various elements lay typically 10% from the measured ones, and within 25% four times in five, though small ones can be far off."}, "notes": ["The gradients are for atoms at rest. Vzz is the tensor's principal value of largest size. A coupling is the size of eQVzz/h, for the isotope's tabulated quadrupole moment Q (Stone, IAEA, INDC(NDS)-0833, 2021).", "The gradient at Pd is what is left of large parts that cancel. In our repeats of gradients over 0.3 × 10²¹ V/m² that passed our other checks, our DFT code's and VASP's sizes differed by over a quarter at 3 of 36 sites of Pd and 12 of 55 of Pt."], "caution": "Some of these results are doubtful; see the notes after them.", "structure": {"cell": {"a": 3.34, "c": 6.771}, "sites": [["Sc", "2g", 0, 0, 0.2378], ["Pd", "1c", 0.5, 0.5, 0], ["Ag", "1d", 0.5, 0.5, 0.5]], "relaxed_in": "r²SCAN", "starting_structure": "a calculated one, made by putting other elements into a structure from the Materials Project or the Crystallography Open Database and relaxing it with the learned potential PET-OMat"}, "values": {"sites": {"Sc": {"Vzz_1e21_V_per_m2": 0.03}, "Pd": {"Vzz_1e21_V_per_m2": -0.59, "asymmetry": 0.0, "isotope": "105Pd", "quadrupole_coupling_size_MHz": 9.49, "highest_NQR_line_MHz": 2.85}, "Ag": {"Vzz_1e21_V_per_m2": 0.31, "asymmetry": 0.0}}}, "ground_state": {"method": "r²SCAN", "program": "our DFT code", "energy_above_hull_meV_per_atom": 3, "magnetic_order": "none"}, "notes_on_the_results": {"notes": ["At Pd and Ag, a coarser mesh of k-points may change the gradient by up to a quarter, or by 0.04 × 10²¹ V/m² where it is small.", "At Sc the asymmetry comes out as 0.00, with Vzz along c, and 45Sc's coupling and highest NQR line as 0.136 and 0.029 MHz. Only Vzz is given as a value, and it shows only that the gradient is near zero, since in a metal so small a one may be mostly the k-mesh's noise.", "The remaining notes are on the crystal's structure and ground state.", "Learned potentials relaxed some other structures of this formula and put them higher, and DFT didn't calculate them, so one may still be lower."]}, "run_times": {"this_property": ["Our DFT code, r²SCAN single point with electric field gradients (4 atoms, 13,520 k-points): 18 s on 16 vCPUs (AMD EPYC).", "Our DFT code, r²SCAN single point with electric field gradients (4 atoms, 5,202 k-points): 28 s on 4 vCPUs (AMD EPYC).", "Together these used 6.7 vCPU-minutes."]}}